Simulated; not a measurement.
{"formula": "Sr3O2(PO4)", "space_group": "Cmc2_1", "property": "a calculation that gave no result", "of": {"calculation": "a fit to the energies of spin orders", "settings": {"transition": "Néel"}}, "method": {"name": "a fit to the energies of spin orders, for the crystal as relaxed in r²SCAN", "program": "The DFT code for the ground state"}, "notes": ["The remaining notes are on the crystal's structure and ground state.", "Where the moments lie on non-metals, the gap in r²SCAN can be far narrower than a hybrid functional's.", "r²SCAN can choose the wrong magnetic order, or give one to a crystal that really has none."], "caution": "Some of these results are doubtful; see the notes after them.", "structure": {"cell": {"a": 9.858, "b": 12.393, "c": 5.258}, "sites": [["Sr", "4a", 0, 0.1047, 0], ["Sr", "8b", 0.1942, 0.3881, 0.0348], ["P", "4a", 0, 0.3037, 0.5776], ["O", "4a", 0, 0.2958, 0.284], ["O", "4a", 0, 0.4223, 0.6714], ["O", "8b", 0.1276, 0.2471, 0.688], ["O", "8b", 0.1633, 0.0084, 0.2691]], "relaxed_in": "r²SCAN", "starting_structure": "a calculated one from the Alexandria database"}, "ground_state": {"method": "r²SCAN", "program": "dft", "energy_above_hull_meV_per_atom": 101, "magnetic_order": "antiferromagnetic"}, "notes_on_the_results": {"notes": ["Those differ slightly, which adds to the error of any difference between the runs, and can by itself fail a check.", "The calculation in r²SCAN gave no ordering temperature. The couplings were to be fitted to the energies of collinear orders. 15 runs were made, in cells of up to 40 atoms, of which 3 are left out, for moments that changed their sizes or directions. The k-meshes have 16 to 32 points. The order's distortion, which is averaged out of the structure, is left out of these runs too. It lowers the calculated order, so the model can understate that order's stability and its ordering temperature. That leaves too few to fix the couplings, so there are no values. Spins that turn over or change size with their order don't follow a Heisenberg model.", "The remaining notes are on the crystal's structure and ground state.", "In its magnetic order, a distortion strains the crystal by up to 0.4% and shifts atoms by up to 0.08 Å, which is averaged out in the structure that is given."]}, "run_times": {"this_calculation": ["r²SCAN single point, 12 runs (40 atoms, spin-polarised): from 14 s (16 k-points) to 24 s (18 k-points) on 16 vCPUs (AMD EPYC), summing to 3.5 min.", "r²SCAN single point, 2 runs (20 atoms, 32 k-points, spin-polarised): 26 to 33 s each on 4 vCPUs (AMD EPYC).", "r²SCAN single point, 4 runs (20 atoms, 32 k-points, spin-polarised): 90 s to 1.9 min each on 4 vCPUs (AMD EPYC), summing to 7.1 min.", "Together these used 88 vCPU-minutes."]}}